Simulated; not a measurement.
{"formula": "K3La2AcSe6", "space_group": "C2/m", "property": "effective masses", "method": {"name": "r²SCAN+rVV10 without spin–orbit coupling or phonons, as the bare bands' conductivity masses, averaged over each edge's carriers at 300 K", "program": "The DFT code and BoltzTraP2 26.3.1", "known_error": "In our tests against HSE06 with spin–orbit coupling, r²SCAN's mean masses were 8% off for the electrons of 12 semiconductors and 13% off for the holes of nine, which were mostly too light."}, "notes": ["A carrier's mass is the harmonic mean over directions.", "The distance to the next band is the least at one k-point, among the states within 0.1 eV of the edge.", "Spin–orbit coupling on its heavy atoms can change the masses markedly.", "Spin–orbit coupling splits a degenerate valence top, and can make the holes' density-of-states mass lighter.", "Coordinates of k are in the reciprocal axes of the conventional cell.", "The remaining notes are on the crystal's structure and ground state.", "The gap in r²SCAN+rVV10 is typically 20 to 30% too narrow, by our tests.", "With spin–orbit coupling a gap in r²SCAN+rVV10 is usually too narrow, so it needn't be nearer the real one than the gap without."], "values": {"electron_mass_mₑ": 0.63, "electron_masses_by_direction_mₑ": {"along b": 0.6, "at 6° from the normal to the bc plane": 0.61, "at 6° from c": 0.68}, "electron_density_of_states_mass_mₑ": 1.4, "effective_density_of_conduction_states_at_300_K_per_cm3": 4.2e+19, "conduction_bottom_at": "zone-boundary point k = (0, 1, 0)", "distance_to_the_next_conduction_band_eV": 0.21, "hole_mass_mₑ": 1.4, "hole_masses_by_direction_mₑ": {"along a": 1.1, "along b": 1.1, "normal to the ab plane": 2.9}, "hole_density_of_states_mass_mₑ": 2.3, "effective_density_of_valence_states_at_300_K_per_cm3": 8.9e+19, "valence_top_at": "Γ", "distance_to_the_next_valence_band_eV": 0.0}, "structure": {"cell": {"a": 7.728, "b": 13.386, "c": 7.975, "beta": 108.86}, "sites": [["K", "2a", 0, 0, 0], ["K", "4g", 0, 0.3341, 0], ["La", "4h", 0, 0.1668, 0.5], ["Ac", "2d", 0, 0.5, 0.5], ["Se", "4i", 0.232, 0, 0.718], ["Se", "8j", 0.243, 0.3297, 0.7179]], "relaxed_in": "r²SCAN+rVV10", "starting_structure": "a calculated one from the Alexandria database"}, "ground_state": {"method": "r²SCAN+rVV10", "program": "dft", "energy_above_hull_meV_per_atom": 2, "magnetic_order": "none"}, "notes_on_the_results": {"notes": ["Two bands meet at the valence top, to within 5 meV."]}, "run_times": {"this_property": ["r²SCAN+rVV10 single point with band energies, 6 runs (12 atoms, 3×3×3 k-mesh): from 26 s (bands at 46 k-points) to 85 s (bands at 259 k-points) on 16 vCPUs, summing to 4.9 min.", "BoltzTraP2, band interpolation and Boltzmann transport (12 atoms, 9 bands, 710 irreducible k-points): 26 s on 4 vCPUs (AMD EPYC).", "Together these used 80 vCPU-minutes."]}}